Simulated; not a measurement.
{"formula": "Zr6C2O3N", "space_group": "C2/m", "property": "surface energy and work function", "of": {"face": "(0 0 1)", "termination": "half a plane of O, with 3 Zr at 1.46 Å beneath it as cut"}, "method": {"name": "r²SCAN on a slab", "program": "dft", "known_error": "In our r²SCAN tests, work functions were 0.2 eV too low on average and up to 0.7 (37 faces of 16 crystals), and five elements' mean surface energies within 21% of measurement; compounds' are untested."}, "notes": ["The surface stress is rough: in our test on one face of a metal, it went from 0.8 to 1.9 N/m with the mesh and the thickness.", "The cut leaves half of one plane on each side, and a face that ends in a whole plane can have very different values.", "The cut breaks 32.4 Zr–O (2.37 to 2.40 Å) bonds per nm², for the two new faces together.", "The slab is bare and stoichiometric. A learned potential (PET-OMat) chose its cut and starting positions, from which r²SCAN relaxed it. A reconstruction may have been missed, and no other thickness was tried."], "values": {"surface_energy_J_per_m2": 1.35, "work_function_eV": 4.3, "tensile_surface_stress_averaged_over_directions_N_per_m": 0.3, "outer_atoms_move_out_from_slab_middle_A": {"O": -0.31}}, "structure": {"cell": {"a": 5.663, "b": 9.807, "c": 5.715, "beta": 109.3}, "sites": [["Zr", "4i", 0.241, 0, 0.2286], ["Zr", "8j", 0.2443, 0.3321, 0.2294], ["C", "4g", 0, 0.1666, 0], ["O", "2c", 0, 0, 0.5], ["O", "4h", 0, 0.332, 0.5], ["N", "2b", 0, 0.5, 0]], "relaxed_in": "r²SCAN", "starting_structure": "a calculated one from the Alexandria database", "slab": {"atoms": 48, "thickness_A": 10.8, "surface_cell": {"a": 5.66, "b": 9.81, "gamma": 90.0}}}, "ground_state": {"method": "r²SCAN", "program": "dft", "energy_above_hull_meV_per_atom": 66, "magnetic_order": "none"}, "notes_on_the_results": {"notes": ["Another cut of this face gives 1.45 J/m², as the mean of its two sides."]}, "run_times": {"this_property": ["The learned potential PET-OMat, first guess at the structure, which DFT may not use (12 atoms): 10 s on 4 vCPUs (AMD EPYC).", "The learned potential PET-OMat, screening and relaxations of candidate slabs, 3 runs (at most 112 atoms): from 25 s (1 face) to 3.4 min (17 faces) on 16 vCPUs (Intel Xeon), summing to 4.3 min.", "r²SCAN relaxation in a fixed cell, 4 runs (cell with vacuum): from 49 s (24 atoms, 49 k-points, 5 steps) to 1.8 min (48 atoms, 28 k-points, 6 steps) on 16 vCPUs, summing to 6.1 min.", "r²SCAN single point, 8 runs: from 30 s (12 atoms, 1,300 k-points) to 2.5 min (60 atoms, 48 k-points, cell with vacuum) on 16 vCPUs (Intel Xeon), summing to 11 min.", "Together these used 5.8 vCPU-hours.", "These runs were for 4 cuts of its faces together."]}}